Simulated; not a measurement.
{"formula": "BaAgSeF", "space_group": "P4/nmm", "property": "surface energy and band edges", "of": {"face": "(1 0 0)", "termination": "BaAgSeF, with BaAgSeF at 2.18 Å beneath it as cut"}, "method": {"name": "r²SCAN on a slab, with HSE06 for the band edges that are marked so", "program": "dft", "known_error": "In our tests on ten faces, ionisation energies were on average 0.4 eV off in HSE06 and 0.8 in r²SCAN, and up to 1.1 and 1.7 too low (MgO), and seven faces' affinities 0.3 and 0.4 eV off on average, and up to 0.9 and 1.2; the surface energy is untested."}, "notes": ["The band edges are the crystal's own, and leave out the face's states in the gap.", "The cut breaks 9.7 Ba–Se (3.43 Å), 4.8 Ag–Se (2.78 Å) and 4.8 Ba–F (2.65 Å) bonds per nm², besides 4.8 Ag–Ag (3.08 Å) contacts, for the two new faces together.", "The slab is bare and stoichiometric. A learned potential (PET-OMat) chose its cut and starting positions, from which r²SCAN relaxed it, with its middle held. A reconstruction may have been missed.", "The remaining notes are on the crystal's structure and ground state.", "r²SCAN puts Cu's and Ag's filled d levels too high, so such a compound's gap is typically 0.6 to 1.1 eV too narrow, and can close."], "values": {"surface_energy_J_per_m2": 0.64, "ionisation_energy_eV": 4.16, "electron_affinity_eV": 2.41, "ionisation_energy_hse06_eV": 4.5, "electron_affinity_hse06_eV": 2.23, "gap_at_face_eV": 1.44, "filled_surface_states_above_valence_top_eV": 0.31, "tensile_surface_stress_averaged_over_directions_N_per_m": -0.2, "outer_atoms_move_out_from_slab_middle_A": {"Ag": -0.45, "Ba": -0.16, "Se": 0.09, "F": 0.06}}, "structure": {"origin_choice": 2, "cell": {"a": 4.354, "c": 9.489}, "sites": [["Ag", "2a", 0.75, 0.25, 0], ["Ba", "2c", 0.25, 0.25, 0.3411], ["Se", "2c", 0.25, 0.25, 0.8185], ["F", "2b", 0.75, 0.25, 0.5]], "relaxed_in": "r²SCAN", "starting_structure": "a calculated one from the Materials Project", "slab": {"atoms": 40, "thickness_A": 21.8, "surface_cell": {"a": 4.35, "b": 9.49, "gamma": 90.0}}}, "ground_state": {"method": "r²SCAN", "program": "dft", "energy_above_hull_meV_per_atom": 0, "magnetic_order": "none"}, "run_times": {"this_property": ["The learned potential PET-OMat, first guess at the structure, which DFT may not use (8 atoms): 11 s on 4 vCPUs (AMD EPYC).", "The learned potential PET-OMat, screening and relaxations of candidate slabs, 3 runs (at most 128 atoms): from 39 s (1 face) to 4.8 min (12 faces) on 16 vCPUs (AMD EPYC), summing to 6.2 min.", "r²SCAN relaxation in a fixed cell, 8 runs (8 k-points, cell with vacuum): from 17 s (24 atoms, 5 steps) to 44 s (48 atoms, 4 steps) on 16 vCPUs (AMD EPYC), summing to 3.5 min.", "r²SCAN single point, 5 runs (cell with vacuum): from 16 s (32 atoms, 10 k-points) to 27 s (40 atoms, 10 k-points) on 16 vCPUs (AMD EPYC), summing to 1.9 min.", "r²SCAN single point, 10 runs: from 9 s (8 atoms, 80 k-points) to 45 s (24 atoms, 10 k-points, cell with vacuum) on 4 vCPUs (AMD EPYC), summing to 4.2 min.", "r²SCAN single point with band energies, 4 runs (bands at 21 k-points, cell with vacuum): from 41 s (40 atoms, 10 k-points) to 58 s (48 atoms, 10 k-points) on 16 vCPUs (AMD EPYC), summing to 3.4 min.", "r²SCAN single point with band energies, 2 runs (8 atoms, bands at 1 k-point): 9 s (75 k-points) and 10 s (64 k-points) on 4 vCPUs (AMD EPYC).", "HSE06 single point, 5 runs: from 13 s (8 atoms, 64 k-points) to 56 s (24 atoms, 6 k-points, cell with vacuum) on 16 vCPUs (AMD EPYC), summing to 3.3 min.", "Together these used 5.2 vCPU-hours.", "These runs were for 4 cuts of its faces together."]}}